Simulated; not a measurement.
{"material": "amorphous Zr₀.₇Al₀.₃O₁.₃₅N₀.₃₄ on GaN", "family": "amorphous insulators on GaN and silicon carbide", "design": {"channel": "GaN", "host": "Zr", "guest": "Al", "share": 0.3, "nitrogen": 0.2}, "what": "one periodic stack of amorphous Zr₀.₇Al₀.₃O₁.₃₅N₀.₃₄ and GaN(0001), with two interfaces", "formula": "Al13Ga120Zr30H18N137O63", "method": "Quenched from the melt with the learned potential PET-MAD, and partly relaxed in r²SCAN with the channel's inner planes held. The barriers use this stack's line-up, HSE06 edges for the channel, and dielectric-dependent PBE0 edges for the vibrating glass. The channel is two mirrored halves, whose backs are capped with hydrogen and face each other across a gap.", "check_against_measurements": {"summary": "Barriers for holes were compared with 18 photoemission values from three groups, mostly of simple oxides on GaN. A change of insulator within one group's values was 0.63 eV off, against 1.03 eV for predicting no change, but among the metal oxides alone it was hardly better than predicting no change. Barriers for electrons failed the same check (1.6 eV off, no better than no change), and oxynitrides, the interface's own dipole and the other properties are unchecked.", "properties": {"barrier for holes": {"bar": "missed, with an error in a change of 0.63 eV, where 0.5 was allowed and predicting no change gives 1.03", "least_change_taken_as_resolved": "0.65 eV"}}, "failed": {"barrier for electrons": "an error in a change of 1.63 eV, against a bar of 0.50 and 1.60 for predicting no change"}}, "known_limit": "Against 12 measured cases on GaN and SiC, ten of this method's conduction edges were within about 0.8 eV, as often high as low. MgO's was about 3 eV too low, and that of an oxide of Al and Ti 1.5 eV too high. So a change in the barrier for electrons between insulators was no better than predicting none.", "caveats": ["By our own rule, a cell is partly crystallised if its cations' strongest Bragg peak is over half a perfect crystal's. Glassy ones have 0.15 to 0.4 of it, and some lie between.", "The hybrid's gaps of these glasses can miss those of real films by about 2 eV either way. Silica's is 9.9 eV against a measured 8.9 (Afanas'ev and Stesmans, 2000), and MgO's barriers on GaN are 2.3 eV for holes and 0.1 for electrons, against a measured 1.2 and 2.8 (Supardan and colleagues, 2019)."], "against_photoemission": "This very pair wasn't compared. In the check's ZrO₂ on GaN, the insulator's conduction edge over the channel's valence edge is 0.32 eV below one group's measured value, and the barrier for holes is 0.75 eV above one group's measured value. Nitrogen moves the valence edge, and this design may miss by another amount.", "quench_ps": 13.8, "partly_crystallised": false, "strongest_bragg_peak_of_the_cations": 0.348, "barriers_ev": {"electrons": 1.133, "holes": 0.198}, "r2scan_gap_at_one_k_point_ev": 2.264, "largest_force_left_ev_angstrom": 0.032, "structure_from_learned_potential": {"lattice_angstrom": [[9.567, 5.524, 0.0], [-9.567, 5.524, 0.0], [0.0, 0.0, 45.817]], "sites_fractional": [["Ga", 0.0012, 0.5038, 0.6145], ["Ga", 0.1668, 0.8351, 0.6113], ["Ga", 0.9989, 0.0023, 0.6115], ["Ga", 0.1687, 0.3376, 0.6145], ["Ga", 0.3317, 0.6681, 0.6131], ["Ga", 0.3294, 0.1705, 0.6086], ["Ga", 0.5016, 0.5037, 0.6129], ["Ga", 0.6666, 0.8313, 0.6131], ["Ga", 0.504, 0.0062, 0.6107], ["Ga", 0.6694, 0.3384, 0.6101], ["Ga", 0.831, 0.6657, 0.6121], ["Ga", 0.8302, 0.1654, 0.6148], ["N", 0.1667, 0.6685, 0.5984], ["N", 0.3339, 0.0022, 0.5978], ["N", 0.1622, 0.1709, 0.5971], ["N", 0.3338, 0.5021, 0.5989], ["N", 0.5003, 0.8353, 0.5997], ["N", 0.5002, 0.3372, 0.5982], ["N", 0.6662, 0.6673, 0.5977], ["N", 0.8302, 0.0006, 0.5988], ["N", 0.6699, 0.1702, 0.5975], ["N", 0.8377, 0.5039, 0.5975], ["N", 0.9993, 0.8344, 0.599], ["N", 0.999, 0.334, 0.6003], ["Ga", 0.1663, 0.666, 0.5559], ["Ga", 0.3334, 0.9998, 0.5552], ["Ga", 0.1652, 0.1677, 0.5551], ["Ga", 0.333, 0.4997, 0.5562], ["Ga", 0.5001, 0.833, 0.5562], ["Ga", 0.5007, 0.3348, 0.5554], ["Ga", 0.6666, 0.6667, 0.5556], ["Ga", 0.8325, 0.0004, 0.5561], ["Ga", 0.6681, 0.1672, 0.5554], ["Ga", 0.835, 0.501, 0.5555], ["Ga", 0.9996, 0.8332, 0.5558], ["Ga", 0.9998, 0.3333, 0.557], ["N", 0.0, 0.5, 0.5417], ["N", 0.1667, 0.8333, 0.5417], ["N", 0.0, 0.0, 0.5417], ["N", 0.1667, 0.3333, 0.5417], ["N", 0.3333, 0.6667, 0.5417], ["N", 0.3333, 0.1667, 0.5417], ["N", 0.5, 0.5, 0.5417], ["N", 0.6667, 0.8333, 0.5417], ["N", 0.5, 0.0, 0.5417], ["N", 0.6667, 0.3333, 0.5417], ["N", 0.8333, 0.6667, 0.5417], ["N", 0.8333, 0.1667, 0.5417], ["Ga", 0.0, 0.5, 0.499], ["Ga", 0.1667, 0.8333, 0.499], ["Ga", 0.0, 0.0, 0.499], ["Ga", 0.1667, 0.3333, 0.499], ["Ga", 0.3333, 0.6667, 0.499], ["Ga", 0.3333, 0.1667, 0.499], ["Ga", 0.5, 0.5, 0.499], ["Ga", 0.6667, 0.8333, 0.499], ["Ga", 0.5, 0.0, 0.499], ["Ga", 0.6667, 0.3333, 0.499], ["Ga", 0.8333, 0.6667, 0.499], ["Ga", 0.8333, 0.1667, 0.499], ["N", 0.1667, 0.6667, 0.485], ["N", 0.3333, 1.0, 0.485], ["N", 0.1667, 0.1667, 0.485], ["N", 0.3333, 0.5, 0.485], ["N", 0.5, 0.8333, 0.485], ["N", 0.5, 0.3333, 0.485], ["N", 0.6667, 0.6667, 0.485], ["N", 0.8333, 1.0, 0.485], ["N", 0.6667, 0.1667, 0.485], ["N", 0.8333, 0.5, 0.485], ["N", 0.0, 0.8333, 0.485], ["N", 1.0, 0.3333, 0.485], ["Ga", 0.1667, 0.6667, 0.4423], ["Ga", 0.3333, 1.0, 0.4423], ["Ga", 0.1667, 0.1667, 0.4423], ["Ga", 0.3333, 0.5, 0.4423], ["Ga", 0.5, 0.8333, 0.4423], ["Ga", 0.5, 0.3333, 0.4423], ["Ga", 0.6667, 0.6667, 0.4423], ["Ga", 0.8333, 1.0, 0.4423], ["Ga", 0.6667, 0.1667, 0.4423], ["Ga", 0.8333, 0.5, 0.4423], ["Ga", 0.0, 0.8333, 0.4423], ["Ga", 1.0, 0.3333, 0.4423], ["N", 0.0, 0.5, 0.4284], ["N", 0.1667, 0.8333, 0.4284], ["N", 0.0, 0.0, 0.4284], ["N", 0.1667, 0.3333, 0.4284], ["N", 0.3333, 0.6667, 0.4284], ["N", 0.3333, 0.1667, 0.4284], ["N", 0.5, 0.5, 0.4284], ["N", 0.6667, 0.8333, 0.4284], ["N", 0.5, 0.0, 0.4284], ["N", 0.6667, 0.3333, 0.4284], ["N", 0.8333, 0.6667, 0.4284], ["N", 0.8333, 0.1667, 0.4284], ["Ga", 0.0, 0.5, 0.3856], ["Ga", 0.1667, 0.8333, 0.3856], ["Ga", 0.0, 0.0, 0.3856], ["Ga", 0.1667, 0.3333, 0.3856], ["Ga", 0.3333, 0.6667, 0.3856], ["Ga", 0.3333, 0.1667, 0.3856], ["Ga", 0.5, 0.5, 0.3856], ["Ga", 0.6667, 0.8333, 0.3856], ["Ga", 0.5, 0.0, 0.3856], ["Ga", 0.6667, 0.3333, 0.3856], ["Ga", 0.8333, 0.6667, 0.3856], ["Ga", 0.8333, 0.1667, 0.3856], ["N", 0.1667, 0.6667, 0.3717], ["N", 0.3333, 1.0, 0.3717], ["N", 0.1667, 0.1667, 0.3717], ["N", 0.3333, 0.5, 0.3717], ["N", 0.5, 0.8333, 0.3717], ["N", 0.5, 0.3333, 0.3717], ["N", 0.6667, 0.6667, 0.3717], ["N", 0.8333, 1.0, 0.3717], ["N", 0.6667, 0.1667, 0.3717], ["N", 0.8333, 0.5, 0.3717], ["N", 0.0, 0.8333, 0.3717], ["N", 1.0, 0.3333, 0.3717], ["H", 0.3333, 1.0, 0.3494], ["H", 0.1667, 0.1667, 0.3494], ["H", 0.3333, 0.5, 0.3494], ["H", 0.5, 0.8333, 0.3494], ["H", 0.6667, 0.6667, 0.3494], ["H", 0.6667, 0.1667, 0.3494], ["H", 0.8333, 0.5, 0.3494], ["H", 0.0, 0.8333, 0.3494], ["H", 1.0, 0.3333, 0.3494], ["Ga", 0.9967, 0.5063, 0.9982], ["Ga", 0.1738, 0.8378, 0.9992], ["Ga", 0.0024, 0.0009, 0.0004], ["Ga", 0.1679, 0.3345, 0.0024], ["Ga", 0.3278, 0.6639, 0.0007], ["Ga", 0.3355, 0.1721, 0.9975], ["Ga", 0.5021, 0.5043, 0.0002], ["Ga", 0.6616, 0.8321, 0.9972], ["Ga", 0.4982, 0.999, 0.0016], ["Ga", 0.6661, 0.3358, 0.9993], ["Ga", 0.8337, 0.6688, 0.0008], ["Ga", 0.8318, 0.167, 0.0066], ["N", 0.1629, 0.6666, 0.0144], ["N", 0.3355, 0.0066, 0.0143], ["N", 0.1668, 0.167, 0.0143], ["N", 0.3336, 0.5003, 0.0152], ["N", 0.4977, 0.832, 0.0145], ["N", 0.5008, 0.3363, 0.0133], ["N", 0.6685, 0.6711, 0.0139], ["N", 0.8323, 0.999, 0.0129], ["N", 0.6654, 0.1676, 0.0142], ["N", 0.8317, 0.5016, 0.0141], ["N", 0.0028, 0.8351, 0.0136], ["N", 0.9987, 0.3374, 0.0128], ["Ga", 0.1664, 0.667, 0.0566], ["Ga", 0.333, 0.0009, 0.0565], ["Ga", 0.1676, 0.1663, 0.0567], ["Ga", 0.3345, 0.501, 0.0572], ["Ga", 0.4999, 0.8327, 0.0566], ["Ga", 0.4995, 0.3334, 0.0561], ["Ga", 0.6668, 0.6672, 0.0564], ["Ga", 0.8328, 0.9975, 0.0569], ["Ga", 0.6647, 0.1668, 0.0575], ["Ga", 0.8334, 0.5004, 0.0565], ["Ga", 0.0009, 0.8331, 0.0564], ["Ga", 0.0014, 0.336, 0.0572], ["N", 0.0, 0.5, 0.0707], ["N", 0.1667, 0.8333, 0.0707], ["N", 0.0, 0.0, 0.0707], ["N", 0.1667, 0.3333, 0.0707], ["N", 0.3333, 0.6667, 0.0707], ["N", 0.3333, 0.1667, 0.0707], ["N", 0.5, 0.5, 0.0707], ["N", 0.6667, 0.8333, 0.0707], ["N", 0.5, 0.0, 0.0707], ["N", 0.6667, 0.3333, 0.0707], ["N", 0.8333, 0.6667, 0.0707], ["N", 0.8333, 0.1667, 0.0707], ["Ga", 0.0, 0.5, 0.1134], ["Ga", 0.1667, 0.8333, 0.1134], ["Ga", 0.0, 0.0, 0.1134], ["Ga", 0.1667, 0.3333, 0.1134], ["Ga", 0.3333, 0.6667, 0.1134], ["Ga", 0.3333, 0.1667, 0.1134], ["Ga", 0.5, 0.5, 0.1134], ["Ga", 0.6667, 0.8333, 0.1134], ["Ga", 0.5, 0.0, 0.1134], ["Ga", 0.6667, 0.3333, 0.1134], ["Ga", 0.8333, 0.6667, 0.1134], ["Ga", 0.8333, 0.1667, 0.1134], ["N", 0.1667, 0.6667, 0.1273], ["N", 0.3333, 1.0, 0.1273], ["N", 0.1667, 0.1667, 0.1273], ["N", 0.3333, 0.5, 0.1273], ["N", 0.5, 0.8333, 0.1273], ["N", 0.5, 0.3333, 0.1273], ["N", 0.6667, 0.6667, 0.1273], ["N", 0.8333, 1.0, 0.1273], ["N", 0.6667, 0.1667, 0.1273], ["N", 0.8333, 0.5, 0.1273], ["N", 0.0, 0.8333, 0.1273], ["N", 1.0, 0.3333, 0.1273], ["Ga", 0.1667, 0.6667, 0.1701], ["Ga", 0.3333, 1.0, 0.1701], ["Ga", 0.1667, 0.1667, 0.1701], ["Ga", 0.3333, 0.5, 0.1701], ["Ga", 0.5, 0.8333, 0.1701], ["Ga", 0.5, 0.3333, 0.1701], ["Ga", 0.6667, 0.6667, 0.1701], ["Ga", 0.8333, 1.0, 0.1701], ["Ga", 0.6667, 0.1667, 0.1701], ["Ga", 0.8333, 0.5, 0.1701], ["Ga", 0.0, 0.8333, 0.1701], ["Ga", 1.0, 0.3333, 0.1701], ["N", 0.0, 0.5, 0.184], ["N", 0.1667, 0.8333, 0.184], ["N", 0.0, 0.0, 0.184], ["N", 0.1667, 0.3333, 0.184], ["N", 0.3333, 0.6667, 0.184], ["N", 0.3333, 0.1667, 0.184], ["N", 0.5, 0.5, 0.184], ["N", 0.6667, 0.8333, 0.184], ["N", 0.5, 0.0, 0.184], ["N", 0.6667, 0.3333, 0.184], ["N", 0.8333, 0.6667, 0.184], ["N", 0.8333, 0.1667, 0.184], ["Ga", 0.0, 0.5, 0.2267], ["Ga", 0.1667, 0.8333, 0.2267], ["Ga", 0.0, 0.0, 0.2267], ["Ga", 0.1667, 0.3333, 0.2267], ["Ga", 0.3333, 0.6667, 0.2267], ["Ga", 0.3333, 0.1667, 0.2267], ["Ga", 0.5, 0.5, 0.2267], ["Ga", 0.6667, 0.8333, 0.2267], ["Ga", 0.5, 0.0, 0.2267], ["Ga", 0.6667, 0.3333, 0.2267], ["Ga", 0.8333, 0.6667, 0.2267], ["Ga", 0.8333, 0.1667, 0.2267], ["N", 0.1667, 0.6667, 0.2407], ["N", 0.3333, 1.0, 0.2407], ["N", 0.1667, 0.1667, 0.2407], ["N", 0.3333, 0.5, 0.2407], ["N", 0.5, 0.8333, 0.2407], ["N", 0.5, 0.3333, 0.2407], ["N", 0.6667, 0.6667, 0.2407], ["N", 0.8333, 1.0, 0.2407], ["N", 0.6667, 0.1667, 0.2407], ["N", 0.8333, 0.5, 0.2407], ["N", 0.0, 0.8333, 0.2407], ["N", 1.0, 0.3333, 0.2407], ["H", 0.3333, 1.0, 0.263], ["H", 0.1667, 0.1667, 0.263], ["H", 0.3333, 0.5, 0.263], ["H", 0.5, 0.8333, 0.263], ["H", 0.6667, 0.6667, 0.263], ["H", 0.6667, 0.1667, 0.263], ["H", 0.8333, 0.5, 0.263], ["H", 0.0, 0.8333, 0.263], ["H", 1.0, 0.3333, 0.263], ["N", 0.0086, 0.1475, 0.6999], ["O", 0.2793, 0.6437, 0.7062], ["O", 0.0771, 0.7142, 0.9101], ["O", 0.7034, 0.521, 0.7001], ["O", 0.7561, 0.2599, 0.8514], ["O", 0.4053, 0.8141, 0.9128], ["Al", 0.1535, 0.1592, 0.6691], ["O", 0.802, 0.2576, 0.9126], ["O", 0.8519, 0.0095, 0.8644], ["O", 0.0175, 0.0063, 0.9593], ["Al", 0.1739, 0.4103, 0.8911], ["O", 0.9459, 0.6999, 0.7736], ["Zr", 0.4395, 0.8484, 0.7914], ["O", 0.1316, 0.4059, 0.8088], ["O", 0.5401, 0.1811, 0.6984], ["Zr", 0.9925, 0.3209, 0.6771], ["Al", 0.2176, 0.5349, 0.7384], ["O", 0.5169, 0.0496, 0.6509], ["Al", 0.1614, 0.654, 0.9398], ["Zr", 0.5039, 0.467, 0.8859], ["Zr", 0.5493, 0.124, 0.8556], ["O", 0.0015, 0.0186, 0.6517], ["O", 0.8734, 0.513, 0.8812], ["O", 0.1929, 0.0476, 0.7548], ["Zr", 0.7803, 0.4727, 0.8405], ["N", 0.0004, 0.5148, 0.6563], ["O", 0.3167, 0.6574, 0.6535], ["N", 0.8091, 0.152, 0.6578], ["O", 0.6914, 0.6345, 0.7576], ["Zr", 0.4637, 0.8374, 0.7235], ["O", 0.0293, 0.379, 0.8663], ["Zr", 0.1579, 0.1708, 0.9355], ["N", 0.1773, 0.3379, 0.6573], ["O", 0.6899, 0.3347, 0.9603], ["O", 0.3693, 0.3949, 0.8486], ["N", 0.377, 0.6929, 0.759], ["Zr", 0.6758, 0.6878, 0.9337], ["O", 0.9904, 0.5743, 0.8261], ["Al", 0.0023, 0.3258, 0.7831], ["Zr", 0.3456, 0.0298, 0.6721], ["N", 0.3338, 0.1735, 0.956], ["O", 0.8017, 0.6328, 0.6516], ["N", 0.3156, 0.6503, 0.9593], ["Al", 0.9205, 0.4568, 0.7296], ["O", 0.7516, 0.3626, 0.7472], ["Zr", 0.3536, 0.5278, 0.6794], ["O", 0.5409, 0.0427, 0.8144], ["N", 0.6393, 0.8239, 0.9563], ["N", 0.4151, 0.44, 0.7906], ["Zr", 0.3245, 0.5123, 0.8212], ["Zr", 0.0848, 0.5971, 0.8725], ["O", 0.8938, 0.9015, 0.7506], ["Al", 0.6433, 0.3511, 0.7164], ["Zr", 0.0179, 0.8256, 0.936], ["Zr", 0.8078, 0.0207, 0.7562], ["O", 0.294, 0.1558, 0.6481], ["O", 0.28, 0.5632, 0.8659], ["Al", 0.4762, 0.8206, 0.9475], ["O", 0.6942, 0.9611, 0.717], ["Al", 0.6704, 0.6559, 0.6744], ["O", 0.7004, 0.8838, 0.7869], ["N", 0.1911, 0.8377, 0.9579], ["Zr", 0.4534, 0.7721, 0.8741], ["Zr", 0.1476, 0.6887, 0.6823], ["O", 0.0677, 0.2271, 0.9026], ["Al", 0.0525, 0.6423, 0.7903], ["Zr", 0.4476, 0.3048, 0.817], ["Zr", 0.1532, 0.1965, 0.732], ["Zr", 0.8587, 0.7088, 0.7292], ["Zr", 0.2155, 0.9518, 0.8706], ["N", 0.3238, 0.9062, 0.7082], ["O", 0.5722, 0.3549, 0.8601], ["O", 0.59, 0.9814, 0.8697], ["Zr", 0.3595, 0.0265, 0.9364], ["O", 0.6845, 0.8164, 0.6532], ["O", 0.6525, 0.4891, 0.9148], ["N", 0.9831, 0.6324, 0.7115], ["N", 0.2843, 0.4129, 0.7268], ["O", 0.6881, 0.346, 0.65], ["O", 0.8202, 0.7981, 0.6957], ["Al", 0.8255, 0.5008, 0.6706], ["O", 0.9911, 0.5291, 0.9576], ["O", 0.2499, 0.1245, 0.7002], ["O", 0.2226, 0.8065, 0.7939], ["O", 0.8566, 0.8182, 0.9109], ["O", 0.4892, 0.3205, 0.7364], ["O", 0.049, 0.4175, 0.717], ["O", 0.0229, 0.198, 0.7632], ["O", 0.4436, 0.7307, 0.8254], ["O", 0.5085, 0.5281, 0.6536], ["O", 0.1903, 0.848, 0.6525], ["O", 0.3263, 0.4212, 0.9119], ["Zr", 0.4817, 0.4967, 0.7487], ["O", 0.821, 0.2021, 0.7833], ["Zr", 0.1977, 0.9834, 0.7975], ["O", 0.1376, 0.5269, 0.9118], ["Zr", 0.6363, 0.2028, 0.7824], ["N", 0.6509, 0.3607, 0.8065], ["O", 0.8363, 0.6836, 0.9594], ["O", 0.4118, 0.1502, 0.7824], ["O", 0.2582, 0.7961, 0.8625], ["N", 0.3097, 0.0865, 0.8358], ["Zr", 0.8247, 0.8236, 0.8678], ["Al", 0.3311, 0.4967, 0.9479], ["Al", 0.6699, 0.1977, 0.6696], ["O", 0.0033, 0.9338, 0.8064], ["O", 0.0142, 0.8456, 0.8628], ["O", 0.1864, 0.3398, 0.9619], ["O", 0.8038, 0.3502, 0.6955], ["N", 0.5887, 0.6819, 0.8873], ["N", 0.5121, 0.0001, 0.7548], ["Zr", 0.3821, 0.0858, 0.7369], ["O", 0.4154, 0.074, 0.8929], ["O", 0.7644, 0.6674, 0.8323], ["Zr", 0.8191, 0.7783, 0.7922], ["O", 0.4922, 0.9824, 0.9609], ["Zr", 0.8098, 0.4288, 0.9277], ["Zr", 0.869, 0.1961, 0.8782], ["Zr", 0.8277, 0.9792, 0.6801], ["O", 0.0451, 0.5012, 0.7657], ["O", 0.167, 0.0066, 0.9124], ["O", 0.4958, 0.526, 0.96], ["O", 0.5317, 0.6429, 0.7039]]}, "structure_after_r2scan": {"lattice_angstrom": [[9.567, 5.524, 0.0], [-9.567, 5.524, 0.0], [0.0, 0.0, 45.817]], "sites_fractional": [["Ga", 0.0016, 0.5018, 0.6149], ["Ga", 0.1671, 0.8331, 0.6113], ["Ga", 0.9988, 1.0, 0.6114], ["Ga", 0.1689, 0.3353, 0.6147], ["Ga", 0.332, 0.6661, 0.6133], ["Ga", 0.3294, 0.1683, 0.6089], ["Ga", 0.5017, 0.5018, 0.6127], ["Ga", 0.6671, 0.8294, 0.6131], ["Ga", 0.5041, 0.0043, 0.6107], ["Ga", 0.6696, 0.3362, 0.6103], ["Ga", 0.8308, 0.6629, 0.6123], ["Ga", 0.8302, 0.163, 0.615], ["N", 0.1672, 0.6668, 0.5985], ["N", 0.3341, 0.0005, 0.5977], ["N", 0.1626, 0.1687, 0.5972], ["N", 0.3341, 0.5005, 0.5989], ["N", 0.5008, 0.8336, 0.5997], ["N", 0.5004, 0.3351, 0.5983], ["N", 0.6667, 0.6654, 0.5977], ["N", 0.8305, 0.9987, 0.5988], ["N", 0.6702, 0.1686, 0.5976], ["N", 0.8377, 0.5017, 0.5976], ["N", 0.9992, 0.832, 0.5991], ["N", 0.9992, 0.3321, 0.6004], ["Ga", 0.1663, 0.6658, 0.5561], ["Ga", 0.3334, 0.9996, 0.5552], ["Ga", 0.1653, 0.1677, 0.5553], ["Ga", 0.333, 0.4995, 0.5563], ["Ga", 0.5001, 0.8327, 0.5563], ["Ga", 0.5006, 0.3346, 0.5555], ["Ga", 0.6667, 0.6665, 0.5557], ["Ga", 0.8326, 0.0004, 0.5562], ["Ga", 0.6682, 0.1672, 0.5555], ["Ga", 0.8351, 0.5008, 0.5557], ["Ga", 0.9995, 0.8329, 0.556], ["Ga", 0.9998, 0.3331, 0.5572], ["N", 0.0, 0.5, 0.5417], ["N", 0.1667, 0.8333, 0.5417], ["N", 0.0, 0.0, 0.5417], ["N", 0.1667, 0.3333, 0.5417], ["N", 0.3333, 0.6667, 0.5417], ["N", 0.3333, 0.1667, 0.5417], ["N", 0.5, 0.5, 0.5417], ["N", 0.6667, 0.8333, 0.5417], ["N", 0.5, 0.0, 0.5417], ["N", 0.6667, 0.3333, 0.5417], ["N", 0.8333, 0.6667, 0.5417], ["N", 0.8333, 0.1667, 0.5417], ["Ga", 0.0, 0.5, 0.499], ["Ga", 0.1667, 0.8333, 0.499], ["Ga", 0.0, 0.0, 0.499], ["Ga", 0.1667, 0.3333, 0.499], ["Ga", 0.3333, 0.6667, 0.499], ["Ga", 0.3333, 0.1667, 0.499], ["Ga", 0.5, 0.5, 0.499], ["Ga", 0.6667, 0.8333, 0.499], ["Ga", 0.5, 0.0, 0.499], ["Ga", 0.6667, 0.3333, 0.499], ["Ga", 0.8333, 0.6667, 0.499], ["Ga", 0.8333, 0.1667, 0.499], ["N", 0.1667, 0.6667, 0.485], ["N", 0.3333, 1.0, 0.485], ["N", 0.1667, 0.1667, 0.485], ["N", 0.3333, 0.5, 0.485], ["N", 0.5, 0.8333, 0.485], ["N", 0.5, 0.3333, 0.485], ["N", 0.6667, 0.6667, 0.485], ["N", 0.8333, 1.0, 0.485], ["N", 0.6667, 0.1667, 0.485], ["N", 0.8333, 0.5, 0.485], ["N", 0.0, 0.8333, 0.485], ["N", 1.0, 0.3333, 0.485], ["Ga", 0.1667, 0.6667, 0.4423], ["Ga", 0.3333, 1.0, 0.4423], ["Ga", 0.1667, 0.1667, 0.4423], ["Ga", 0.3333, 0.5, 0.4423], ["Ga", 0.5, 0.8333, 0.4423], ["Ga", 0.5, 0.3333, 0.4423], ["Ga", 0.6667, 0.6667, 0.4423], ["Ga", 0.8333, 1.0, 0.4423], ["Ga", 0.6667, 0.1667, 0.4423], ["Ga", 0.8333, 0.5, 0.4423], ["Ga", 0.0, 0.8333, 0.4423], ["Ga", 1.0, 0.3333, 0.4423], ["N", 0.0, 0.5, 0.4284], ["N", 0.1667, 0.8333, 0.4284], ["N", 0.0, 0.0, 0.4284], ["N", 0.1667, 0.3333, 0.4284], ["N", 0.3333, 0.6667, 0.4284], ["N", 0.3333, 0.1667, 0.4284], ["N", 0.5, 0.5, 0.4284], ["N", 0.6667, 0.8333, 0.4284], ["N", 0.5, 0.0, 0.4284], ["N", 0.6667, 0.3333, 0.4284], ["N", 0.8333, 0.6667, 0.4284], ["N", 0.8333, 0.1667, 0.4284], ["Ga", 0.0, 0.5, 0.3856], ["Ga", 0.1667, 0.8333, 0.3856], ["Ga", 0.0, 0.0, 0.3856], ["Ga", 0.1667, 0.3333, 0.3856], ["Ga", 0.3333, 0.6667, 0.3856], ["Ga", 0.3333, 0.1667, 0.3856], ["Ga", 0.5, 0.5, 0.3856], ["Ga", 0.6667, 0.8333, 0.3856], ["Ga", 0.5, 0.0, 0.3856], ["Ga", 0.6667, 0.3333, 0.3856], ["Ga", 0.8333, 0.6667, 0.3856], ["Ga", 0.8333, 0.1667, 0.3856], ["N", 0.1667, 0.6667, 0.3717], ["N", 0.3333, 1.0, 0.3717], ["N", 0.1667, 0.1667, 0.3717], ["N", 0.3333, 0.5, 0.3717], ["N", 0.5, 0.8333, 0.3717], ["N", 0.5, 0.3333, 0.3717], ["N", 0.6667, 0.6667, 0.3717], ["N", 0.8333, 1.0, 0.3717], ["N", 0.6667, 0.1667, 0.3717], ["N", 0.8333, 0.5, 0.3717], ["N", 0.0, 0.8333, 0.3717], ["N", 1.0, 0.3333, 0.3717], ["H", 0.3333, 1.0, 0.3494], ["H", 0.1667, 0.1667, 0.3494], ["H", 0.3333, 0.5, 0.3494], ["H", 0.5, 0.8333, 0.3494], ["H", 0.6667, 0.6667, 0.3494], ["H", 0.6667, 0.1667, 0.3494], ["H", 0.8333, 0.5, 0.3494], ["H", 0.0, 0.8333, 0.3494], ["H", 1.0, 0.3333, 0.3494], ["Ga", 0.9964, 0.5044, 0.998], ["Ga", 0.1737, 0.8351, 0.9987], ["Ga", 0.0029, 0.9991, 0.9999], ["Ga", 0.1679, 0.3319, 0.0023], ["Ga", 0.3275, 0.6611, 0.0004], ["Ga", 0.3363, 0.1694, 0.9972], ["Ga", 0.5019, 0.5023, 0.0001], ["Ga", 0.6614, 0.8298, 0.9967], ["Ga", 0.4984, 0.9966, 0.0014], ["Ga", 0.6663, 0.3342, 0.9994], ["Ga", 0.834, 0.6675, 0.0004], ["Ga", 0.8318, 0.1656, 0.0062], ["N", 0.163, 0.6643, 0.0143], ["N", 0.3357, 0.0039, 0.0142], ["N", 0.1673, 0.1648, 0.0142], ["N", 0.3337, 0.4982, 0.0152], ["N", 0.4978, 0.8298, 0.0144], ["N", 0.5008, 0.3346, 0.0133], ["N", 0.6685, 0.6691, 0.0138], ["N", 0.8327, 0.9976, 0.0126], ["N", 0.6653, 0.1656, 0.0143], ["N", 0.8321, 0.5004, 0.0141], ["N", 0.0031, 0.8336, 0.0135], ["N", 0.999, 0.3359, 0.0128], ["Ga", 0.1663, 0.6669, 0.0564], ["Ga", 0.3329, 0.0006, 0.0563], ["Ga", 0.1676, 0.1659, 0.0565], ["Ga", 0.3344, 0.5008, 0.0571], ["Ga", 0.4998, 0.8324, 0.0564], ["Ga", 0.4994, 0.3333, 0.056], ["Ga", 0.6668, 0.667, 0.0562], ["Ga", 0.8328, 0.9973, 0.0566], ["Ga", 0.6646, 0.1666, 0.0573], ["Ga", 0.8334, 0.5005, 0.0564], ["Ga", 0.0009, 0.833, 0.0562], ["Ga", 0.0014, 0.336, 0.0569], ["N", 0.0, 0.5, 0.0707], ["N", 0.1667, 0.8333, 0.0707], ["N", 0.0, 0.0, 0.0707], ["N", 0.1667, 0.3333, 0.0707], ["N", 0.3333, 0.6667, 0.0707], ["N", 0.3333, 0.1667, 0.0707], ["N", 0.5, 0.5, 0.0707], ["N", 0.6667, 0.8333, 0.0707], ["N", 0.5, 0.0, 0.0707], ["N", 0.6667, 0.3333, 0.0707], ["N", 0.8333, 0.6667, 0.0707], ["N", 0.8333, 0.1667, 0.0707], ["Ga", 0.0, 0.5, 0.1134], ["Ga", 0.1667, 0.8333, 0.1134], ["Ga", 0.0, 0.0, 0.1134], ["Ga", 0.1667, 0.3333, 0.1134], ["Ga", 0.3333, 0.6667, 0.1134], ["Ga", 0.3333, 0.1667, 0.1134], ["Ga", 0.5, 0.5, 0.1134], ["Ga", 0.6667, 0.8333, 0.1134], ["Ga", 0.5, 0.0, 0.1134], ["Ga", 0.6667, 0.3333, 0.1134], ["Ga", 0.8333, 0.6667, 0.1134], ["Ga", 0.8333, 0.1667, 0.1134], ["N", 0.1667, 0.6667, 0.1273], ["N", 0.3333, 1.0, 0.1273], ["N", 0.1667, 0.1667, 0.1273], ["N", 0.3333, 0.5, 0.1273], ["N", 0.5, 0.8333, 0.1273], ["N", 0.5, 0.3333, 0.1273], ["N", 0.6667, 0.6667, 0.1273], ["N", 0.8333, 1.0, 0.1273], ["N", 0.6667, 0.1667, 0.1273], ["N", 0.8333, 0.5, 0.1273], ["N", 0.0, 0.8333, 0.1273], ["N", 1.0, 0.3333, 0.1273], ["Ga", 0.1667, 0.6667, 0.1701], ["Ga", 0.3333, 1.0, 0.1701], ["Ga", 0.1667, 0.1667, 0.1701], ["Ga", 0.3333, 0.5, 0.1701], ["Ga", 0.5, 0.8333, 0.1701], ["Ga", 0.5, 0.3333, 0.1701], ["Ga", 0.6667, 0.6667, 0.1701], ["Ga", 0.8333, 1.0, 0.1701], ["Ga", 0.6667, 0.1667, 0.1701], ["Ga", 0.8333, 0.5, 0.1701], ["Ga", 0.0, 0.8333, 0.1701], ["Ga", 1.0, 0.3333, 0.1701], ["N", 0.0, 0.5, 0.184], ["N", 0.1667, 0.8333, 0.184], ["N", 0.0, 0.0, 0.184], ["N", 0.1667, 0.3333, 0.184], ["N", 0.3333, 0.6667, 0.184], ["N", 0.3333, 0.1667, 0.184], ["N", 0.5, 0.5, 0.184], ["N", 0.6667, 0.8333, 0.184], ["N", 0.5, 0.0, 0.184], ["N", 0.6667, 0.3333, 0.184], ["N", 0.8333, 0.6667, 0.184], ["N", 0.8333, 0.1667, 0.184], ["Ga", 0.0, 0.5, 0.2267], ["Ga", 0.1667, 0.8333, 0.2267], ["Ga", 0.0, 0.0, 0.2267], ["Ga", 0.1667, 0.3333, 0.2267], ["Ga", 0.3333, 0.6667, 0.2267], ["Ga", 0.3333, 0.1667, 0.2267], ["Ga", 0.5, 0.5, 0.2267], ["Ga", 0.6667, 0.8333, 0.2267], ["Ga", 0.5, 0.0, 0.2267], ["Ga", 0.6667, 0.3333, 0.2267], ["Ga", 0.8333, 0.6667, 0.2267], ["Ga", 0.8333, 0.1667, 0.2267], ["N", 0.1667, 0.6667, 0.2407], ["N", 0.3333, 1.0, 0.2407], ["N", 0.1667, 0.1667, 0.2407], ["N", 0.3333, 0.5, 0.2407], ["N", 0.5, 0.8333, 0.2407], ["N", 0.5, 0.3333, 0.2407], ["N", 0.6667, 0.6667, 0.2407], ["N", 0.8333, 1.0, 0.2407], ["N", 0.6667, 0.1667, 0.2407], ["N", 0.8333, 0.5, 0.2407], ["N", 0.0, 0.8333, 0.2407], ["N", 1.0, 0.3333, 0.2407], ["H", 0.3333, 1.0, 0.263], ["H", 0.1667, 0.1667, 0.263], ["H", 0.3333, 0.5, 0.263], ["H", 0.5, 0.8333, 0.263], ["H", 0.6667, 0.6667, 0.263], ["H", 0.6667, 0.1667, 0.263], ["H", 0.8333, 0.5, 0.263], ["H", 0.0, 0.8333, 0.263], ["H", 1.0, 0.3333, 0.263], ["N", 0.009, 0.1406, 0.6997], ["O", 0.2747, 0.6341, 0.7063], ["O", 0.0786, 0.7078, 0.91], ["O", 0.702, 0.5132, 0.7002], ["O", 0.7578, 0.2507, 0.8527], ["O", 0.4046, 0.8099, 0.9127], ["Al", 0.1521, 0.1538, 0.6692], ["O", 0.8037, 0.25, 0.9136], ["O", 0.8554, 0.0017, 0.8645], ["O", 0.02, 0.0031, 0.959], ["Al", 0.1722, 0.4022, 0.8911], ["O", 0.9404, 0.6856, 0.7739], ["Zr", 0.4252, 0.8353, 0.7916], ["O", 0.1313, 0.3959, 0.8085], ["O", 0.5396, 0.1742, 0.6987], ["Zr", 0.9908, 0.3147, 0.6776], ["Al", 0.2154, 0.525, 0.7382], ["O", 0.5168, 0.0465, 0.6507], ["Al", 0.1608, 0.6486, 0.9395], ["Zr", 0.502, 0.4567, 0.8858], ["Zr", 0.5521, 0.1156, 0.8547], ["O", 0.0006, 0.0137, 0.6516], ["O", 0.8723, 0.504, 0.8817], ["O", 0.1924, 0.0409, 0.7549], ["Zr", 0.7791, 0.4631, 0.8413], ["N", 0.0004, 0.5097, 0.6567], ["O", 0.3168, 0.6531, 0.6536], ["N", 0.8095, 0.1484, 0.6581], ["O", 0.6887, 0.6236, 0.7575], ["Zr", 0.4623, 0.8278, 0.7239], ["O", 0.0277, 0.3708, 0.8668], ["Zr", 0.1611, 0.1671, 0.935], ["N", 0.176, 0.333, 0.6573], ["O", 0.6909, 0.3311, 0.9607], ["O", 0.3681, 0.3845, 0.8486], ["N", 0.374, 0.6808, 0.7592], ["Zr", 0.6748, 0.6813, 0.9333], ["O", 0.9883, 0.5642, 0.8268], ["Al", 0.0008, 0.3147, 0.7831], ["Zr", 0.3454, 0.0253, 0.6721], ["N", 0.3351, 0.1651, 0.9559], ["O", 0.8003, 0.6263, 0.6517], ["N", 0.3156, 0.645, 0.9591], ["Al", 0.9184, 0.4483, 0.7305], ["O", 0.7483, 0.3527, 0.7476], ["Zr", 0.3534, 0.5228, 0.6791], ["O", 0.542, 0.0294, 0.8143], ["N", 0.6388, 0.8183, 0.956], ["N", 0.4146, 0.4296, 0.7907], ["Zr", 0.3229, 0.5024, 0.8214], ["Zr", 0.0842, 0.5892, 0.8726], ["O", 0.8952, 0.8897, 0.7505], ["Al", 0.6416, 0.3435, 0.7167], ["Zr", 0.0188, 0.822, 0.9352], ["Zr", 0.8105, 0.0103, 0.7568], ["O", 0.2933, 0.1512, 0.6482], ["O", 0.2795, 0.5531, 0.8661], ["Al", 0.476, 0.8152, 0.947], ["O", 0.6958, 0.954, 0.7179], ["Al", 0.6695, 0.651, 0.6743], ["O", 0.7067, 0.8739, 0.7875], ["N", 0.1898, 0.8314, 0.9577], ["Zr", 0.4517, 0.765, 0.8737], ["Zr", 0.148, 0.6859, 0.6826], ["O", 0.066, 0.219, 0.9028], ["Al", 0.0469, 0.6298, 0.7908], ["Zr", 0.4461, 0.2934, 0.8171], ["Zr", 0.1534, 0.1899, 0.732], ["Zr", 0.8568, 0.7001, 0.729], ["Zr", 0.2179, 0.9444, 0.8702], ["N", 0.3233, 0.8981, 0.7076], ["O", 0.5715, 0.346, 0.8605], ["O", 0.5912, 0.9727, 0.8697], ["Zr", 0.3612, 0.0198, 0.9358], ["O", 0.685, 0.8127, 0.6529], ["O", 0.6515, 0.4827, 0.915], ["N", 0.9824, 0.6242, 0.7119], ["N", 0.2844, 0.4057, 0.7262], ["O", 0.6887, 0.341, 0.6501], ["O", 0.8187, 0.7912, 0.6956], ["Al", 0.8252, 0.495, 0.6709], ["O", 0.9904, 0.524, 0.9576], ["O", 0.247, 0.115, 0.7002], ["O", 0.2148, 0.7953, 0.794], ["O", 0.8554, 0.8077, 0.9102], ["O", 0.4867, 0.3118, 0.7365], ["O", 0.0437, 0.4041, 0.7185], ["O", 0.0238, 0.1872, 0.7636], ["O", 0.438, 0.7211, 0.8254], ["O", 0.5081, 0.5236, 0.6534], ["O", 0.1909, 0.8443, 0.6524], ["O", 0.3232, 0.4095, 0.9121], ["Zr", 0.4793, 0.4885, 0.749], ["O", 0.8196, 0.1903, 0.7829], ["Zr", 0.1898, 0.973, 0.7972], ["O", 0.1388, 0.5199, 0.912], ["Zr", 0.6344, 0.1896, 0.7822], ["N", 0.6484, 0.3416, 0.8081], ["O", 0.8382, 0.683, 0.9595], ["O", 0.4123, 0.1416, 0.7825], ["O", 0.2577, 0.7857, 0.862], ["N", 0.3046, 0.075, 0.8351], ["Zr", 0.8281, 0.8159, 0.867], ["Al", 0.3293, 0.4902, 0.9476], ["Al", 0.6692, 0.1925, 0.6698], ["O", 0.9964, 0.9203, 0.8072], ["O", 0.0158, 0.8337, 0.8631], ["O", 0.1868, 0.333, 0.9621], ["O", 0.8026, 0.3439, 0.6958], ["N", 0.5855, 0.673, 0.8878], ["N", 0.5043, 0.9861, 0.755], ["Zr", 0.38, 0.0775, 0.737], ["O", 0.4163, 0.0672, 0.8922], ["O", 0.762, 0.6546, 0.8327], ["Zr", 0.8142, 0.7637, 0.7922], ["O", 0.4913, 0.9765, 0.961], ["Zr", 0.8095, 0.421, 0.9275], ["Zr", 0.8688, 0.1857, 0.879], ["Zr", 0.8273, 0.9724, 0.6806], ["O", 0.0397, 0.491, 0.7666], ["O", 0.1686, 0.0028, 0.912], ["O", 0.4942, 0.5203, 0.9599], ["O", 0.5315, 0.6394, 0.7034]]}, "definitions": "The barrier for holes is the channel's valence edge less the insulator's, and that for electrons is the insulator's conduction edge less the channel's. By our own rule, the glass's valence edge passes over one filled level for every 20 anions, which in oxides usually puts it 0.2 to 0.7 eV under the highest, and with nitrogen can put it further. Its conduction edge passes over up to as many empty levels that are spread over fewer than ten atoms.", "run_times": ["r²SCAN and HSE06 on the channel's crystal (4 atoms): 11 s on 16 vCPUs (Intel Xeon).", "melt, quench and vibrations of the glass with PET-MAD, 6 runs (107 atoms): 2,417 to 2,640 s each on 4 vCPUs (AMD EPYC).", "r²SCAN relaxation of the glass in the DFT code, 6 runs (107 atoms): 113 to 660 s each on 16 vCPUs (AMD EPYC, Intel Xeon).", "levels of the glass in the DFT code, once with HSE06 and twice with dielectric-dependent PBE0, 6 runs (107 atoms): 195 to 396 s each on 16 vCPUs (AMD EPYC).", "melt and quench of the insulator on the channel with PET-MAD, 10 runs (291 atoms): 698 to 1,657 s each on 16 vCPUs (AMD EPYC, Intel Xeon).", "r²SCAN relaxation of the stack in the DFT code, 10 runs (381 atoms): 311 to 2,048 s each on 16 vCPUs (AMD EPYC, Intel Xeon)."]}